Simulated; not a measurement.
{"material": "amorphous Sc₁O₁.₀₉N₀.₂₇ on 3C-SiC", "family": "amorphous insulators on silicon, germanium and other cubic channels", "design": {"channel": "3C-SiC", "host": "Sc", "guest": null, "share": 0.2, "nitrogen": 0.2}, "what": "one periodic stack of partly crystallised Sc₁O₁.₀₉N₀.₂₇ and 3C-SiC(001), with two interfaces", "formula": "Sc38C60N14O56Si70", "method": "A stack is periodic, with two abrupt interfaces on 3C-SiC(001), and has no native oxide, interlayer, hydrogen or fixed charge. Both of the channel's faces end in Si. The insulator has just enough extra anions to take the electrons of the faces' cut bonds. The insulator was melted and quenched between the faces by the learned potential PET-MAD, with every mass set to 25 u, under restraints that keep the channel whole, its back bonds free of anions, the anions apart and the film unpolarised. Then r²SCAN relaxed it for up to about eight steps at one k-point, with the channel's inner planes held, and lined up the two sides by the potentials at their atoms. The insulator's edges are medians over 6 cells of the glass alone, which PET-MAD quenched and r²SCAN relaxed. They are from PBE0 with 1/ε∞ of exact exchange, in one snapshot of PET-MAD's zero-point and 300 K vibrations. The channel's edges are HSE06's at r²SCAN's lattice, with the valence edge raised as spin–orbit coupling raises r²SCAN's. The code is our DFT code, but for the channel's lattice and spin–orbit shift and the glass's ε∞, which are VASP's.", "check_against_measurements": {"summary": "This method failed its check, against internal photoemission from one group on 12 channels and photoemission from seven groups on silicon. Between channels, a change in the insulator's conduction edge over the channel's valence edge was 0.68 eV off (root mean square), where 0.5 was allowed and predicting no change gives 0.70. A change of insulator was 0.69 eV off for electrons, against 0.64, and 0.87 for holes, against 0.92. Without silica, both were about twice as far off as predicting no change. Against internal photoemission, the conduction edges of insulators other than silica lay 0.5 eV too low on silicon, on average, and 0.5 eV too high on germanium. Barriers for holes were 0.7 eV too high on average, and Al₂O₃'s and HfO₂'s on silicon 0.9 to 2.3 eV too high. Nine of the alloy channels weren't compared, SiGe among them. The channel's gap, which the barrier for electrons subtracts, is unchecked, as are the density, the permittivity and the bonds.", "properties": {}}, "caveats": ["The potential feels no long-range field, and it sets where the ions near the interface end up, and so the interface's dipole. Melting eight pairs again in r²SCAN moved their mean barriers by up to 0.7 eV, and the standard errors leave that out.", "A stack has a gap if r²SCAN gives it over 0.3 eV at its one k-point. The others are averaged in, and the mean is unsound if they are the majority.", "By our own rule, a cell is partly crystallised if its cations' strongest Bragg peak is over half a perfect crystal's. Glassy ones have 0.15 to 0.4 of it, and some lie between.", "The hybrid's gaps of these glasses can miss those of real films by about 2 eV either way. Silica's is 9.9 eV against a measured 8.9 (Afanas'ev and Stesmans, 2000)."], "this_stack": {"electron_barrier_ev": 1.689, "hole_barrier_ev": 0.35, "r2scan_gap_at_one_k_point_ev": 2.118}, "mean_of_all_stacks": {"electron_barrier_ev": 1.811, "hole_barrier_ev": 0.227, "percent_with_a_gap": 100.0}, "partly_crystallised": true, "strongest_bragg_peak_of_the_cations": 0.658, "mean_atom_of_the_channel_faces": {"bonds_to_insulator_anions": 2.0, "bonds_to_insulator_cations": 0.0, "bonds_along_the_face": 0.0, "share_with_under_four_bonds": 0.0}, "largest_force_left_ev_angstrom": 0.039, "quench_ps": 14.1, "structure_from_learned_potential": {"lattice_angstrom": [[8.708, 4.354, 0.0], [-4.354, 8.708, 0.0], [0.0, 0.0, 29.382]], "sites_fractional": [["Si", 0.9972, 0.0051, 0.4458], ["Si", 0.2759, 0.0982, 0.4467], ["Si", 0.2146, 0.4083, 0.444], ["Si", 0.4913, 0.503, 0.4464], ["Si", 0.4205, 0.8146, 0.4442], ["Si", 0.7124, 0.9076, 0.4397], ["Si", 0.5626, 0.189, 0.4521], ["Si", 0.9256, 0.3194, 0.4451], ["Si", 0.7774, 0.5946, 0.4428], ["Si", 0.0664, 0.7001, 0.4473], ["C", 0.2466, 0.2525, 0.4073], ["C", 0.344, 0.9509, 0.4086], ["C", 0.4501, 0.6554, 0.4085], ["C", 0.5462, 0.3483, 0.4113], ["C", 0.6462, 0.0574, 0.4091], ["C", 0.7482, 0.7503, 0.4061], ["C", 0.8478, 0.4521, 0.4068], ["C", 0.9469, 0.1568, 0.4098], ["C", 0.0416, 0.8517, 0.4087], ["C", 0.1466, 0.5586, 0.4099], ["Si", 0.0992, 0.2017, 0.3705], ["Si", 0.1969, 0.8974, 0.3712], ["Si", 0.2983, 0.6045, 0.3714], ["Si", 0.3988, 0.2992, 0.3712], ["Si", 0.4969, 0.0018, 0.3707], ["Si", 0.5978, 0.7003, 0.3695], ["Si", 0.6964, 0.396, 0.3716], ["Si", 0.7976, 0.1057, 0.3715], ["Si", 0.8987, 0.7996, 0.3694], ["Si", 0.9993, 0.5025, 0.3702], ["C", 0.15, 0.05, 0.3334], ["C", 0.45, 0.15, 0.3334], ["C", 0.35, 0.45, 0.3334], ["C", 0.65, 0.55, 0.3334], ["C", 0.55, 0.85, 0.3334], ["C", 0.85, 0.95, 0.3334], ["C", 0.75, 0.25, 0.3334], ["C", 0.05, 0.35, 0.3334], ["C", 0.95, 0.65, 0.3334], ["C", 0.25, 0.75, 0.3334], ["Si", 0.0, 0.0, 0.2964], ["Si", 0.3, 0.1, 0.2964], ["Si", 0.2, 0.4, 0.2964], ["Si", 0.5, 0.5, 0.2964], ["Si", 0.4, 0.8, 0.2964], ["Si", 0.7, 0.9, 0.2964], ["Si", 0.6, 0.2, 0.2964], ["Si", 0.9, 0.3, 0.2964], ["Si", 0.8, 0.6, 0.2964], ["Si", 0.1, 0.7, 0.2964], ["C", 0.25, 0.25, 0.2593], ["C", 0.35, 0.95, 0.2593], ["C", 0.45, 0.65, 0.2593], ["C", 0.55, 0.35, 0.2593], ["C", 0.65, 0.05, 0.2593], ["C", 0.75, 0.75, 0.2593], ["C", 0.85, 0.45, 0.2593], ["C", 0.95, 0.15, 0.2593], ["C", 0.05, 0.85, 0.2593], ["C", 0.15, 0.55, 0.2593], ["Si", 0.1, 0.2, 0.2223], ["Si", 0.2, 0.9, 0.2223], ["Si", 0.3, 0.6, 0.2223], ["Si", 0.4, 0.3, 0.2223], ["Si", 0.5, 1.0, 0.2223], ["Si", 0.6, 0.7, 0.2223], ["Si", 0.7, 0.4, 0.2223], ["Si", 0.8, 0.1, 0.2223], ["Si", 0.9, 0.8, 0.2223], ["Si", 1.0, 0.5, 0.2223], ["C", 0.15, 0.05, 0.1852], ["C", 0.45, 0.15, 0.1852], ["C", 0.35, 0.45, 0.1852], ["C", 0.65, 0.55, 0.1852], ["C", 0.55, 0.85, 0.1852], ["C", 0.85, 0.95, 0.1852], ["C", 0.75, 0.25, 0.1852], ["C", 0.05, 0.35, 0.1852], ["C", 0.95, 0.65, 0.1852], ["C", 0.25, 0.75, 0.1852], ["Si", 0.0, 0.0, 0.1482], ["Si", 0.3, 0.1, 0.1482], ["Si", 0.2, 0.4, 0.1482], ["Si", 0.5, 0.5, 0.1482], ["Si", 0.4, 0.8, 0.1482], ["Si", 0.7, 0.9, 0.1482], ["Si", 0.6, 0.2, 0.1482], ["Si", 0.9, 0.3, 0.1482], ["Si", 0.8, 0.6, 0.1482], ["Si", 0.1, 0.7, 0.1482], ["C", 0.25, 0.25, 0.1111], ["C", 0.35, 0.95, 0.1111], ["C", 0.45, 0.65, 0.1111], ["C", 0.55, 0.35, 0.1111], ["C", 0.65, 0.05, 0.1111], ["C", 0.75, 0.75, 0.1111], ["C", 0.85, 0.45, 0.1111], ["C", 0.95, 0.15, 0.1111], ["C", 0.05, 0.85, 0.1111], ["C", 0.15, 0.55, 0.1111], ["Si", 0.1036, 0.1946, 0.0758], ["Si", 0.2011, 0.8965, 0.076], ["Si", 0.2977, 0.5957, 0.0735], ["Si", 0.399, 0.2973, 0.0741], ["Si", 0.5005, 0.9984, 0.0753], ["Si", 0.604, 0.7008, 0.0724], ["Si", 0.702, 0.4028, 0.0738], ["Si", 0.798, 0.0983, 0.0751], ["Si", 0.897, 0.7976, 0.0728], ["Si", 0.004, 0.4977, 0.0734], ["C", 0.1525, 0.044, 0.0391], ["C", 0.4501, 0.1459, 0.0381], ["C", 0.347, 0.444, 0.0338], ["C", 0.6585, 0.5518, 0.0324], ["C", 0.5485, 0.852, 0.0374], ["C", 0.8424, 0.9502, 0.0353], ["C", 0.7506, 0.2491, 0.0388], ["C", 0.0572, 0.3404, 0.0379], ["C", 0.9531, 0.6463, 0.0342], ["C", 0.2494, 0.7483, 0.0387], ["Si", 0.998, 0.006, 0.0045], ["Si", 0.3104, 0.068, 0.0015], ["Si", 0.2072, 0.3582, 0.9975], ["Si", 0.5011, 0.5004, 0.0], ["Si", 0.3993, 0.793, 0.0019], ["Si", 0.6821, 0.922, 0.9969], ["Si", 0.5964, 0.2105, 0.0031], ["Si", 0.9062, 0.2842, 0.0048], ["Si", 0.8218, 0.5758, 0.9916], ["Si", 0.0983, 0.7224, 0.001], ["Sc", 0.2098, 0.2942, 0.6358], ["Sc", 0.9296, 0.7039, 0.545], ["O", 0.8468, 0.3399, 0.4917], ["N", 0.1312, 0.0562, 0.4784], ["O", 0.5397, 0.6751, 0.8555], ["Sc", 0.0902, 0.5964, 0.6322], ["O", 0.9019, 0.2683, 0.7143], ["O", 0.152, 0.6554, 0.9548], ["O", 0.4051, 0.9744, 0.7922], ["Sc", 0.527, 0.3934, 0.6406], ["O", 0.0821, 0.5991, 0.7047], ["O", 0.2758, 0.9917, 0.7088], ["O", 0.2987, 0.1736, 0.8581], ["Sc", 0.7005, 0.6606, 0.812], ["Sc", 0.4731, 0.9166, 0.7257], ["O", 0.0139, 0.4824, 0.7862], ["O", 0.9242, 0.7099, 0.6177], ["O", 0.12, 0.1537, 0.7839], ["O", 0.3663, 0.7822, 0.4946], ["O", 0.2116, 0.294, 0.5605], ["O", 0.1892, 0.8069, 0.7872], ["O", 0.006, 0.9094, 0.5619], ["O", 0.5487, 0.3522, 0.9747], ["Sc", 0.4902, 0.088, 0.8394], ["N", 0.1969, 0.7991, 0.6358], ["O", 0.9601, 0.1477, 0.9743], ["O", 0.6383, 0.9713, 0.8687], ["O", 0.3425, 0.8656, 0.8703], ["Sc", 0.6092, 0.0756, 0.6416], ["Sc", 0.0243, 0.5286, 0.915], ["Sc", 0.0981, 0.1248, 0.7159], ["Sc", 0.8017, 0.8802, 0.7446], ["O", 0.73, 0.7937, 0.5552], ["Sc", 0.1703, 0.8362, 0.9096], ["O", 0.6388, 0.2074, 0.5016], ["Sc", 0.144, 0.1996, 0.9047], ["N", 0.0621, 0.0004, 0.8782], ["O", 0.8457, 0.9557, 0.4734], ["Sc", 0.5345, 0.8242, 0.9035], ["N", 0.3474, 0.4621, 0.4784], ["Sc", 0.2793, 0.4943, 0.7177], ["N", 0.7073, 0.4899, 0.7654], ["Sc", 0.5578, 0.7262, 0.5264], ["O", 0.6512, 0.0366, 0.715], ["O", 0.2951, 0.9993, 0.5654], ["Sc", 0.1995, 0.0048, 0.8213], ["O", 0.0754, 0.364, 0.4726], ["Sc", 0.7366, 0.1925, 0.7504], ["N", 0.3742, 0.7, 0.7155], ["Sc", 0.1793, 0.7988, 0.7134], ["Sc", 0.9984, 0.9101, 0.6355], ["O", 0.4939, 0.8953, 0.6517], ["N", 0.5888, 0.5964, 0.6439], ["O", 0.0171, 0.3952, 0.6256], ["O", 0.1229, 0.5798, 0.5614], ["Sc", 0.5971, 0.6199, 0.7155], ["Sc", 0.446, 0.1633, 0.5475], ["Sc", 0.1054, 0.0964, 0.5512], ["Sc", 0.1499, 0.3406, 0.8093], ["O", 0.5783, 0.8601, 0.4697], ["O", 0.5022, 0.3771, 0.5664], ["Sc", 0.7265, 0.7477, 0.6315], ["Sc", 0.2327, 0.8014, 0.5492], ["O", 0.8591, 0.6365, 0.942], ["O", 0.4012, 0.6739, 0.5686], ["O", 0.5779, 0.2211, 0.798], ["O", 0.481, 0.4158, 0.7123], ["O", 0.6915, 0.2684, 0.6454], ["O", 0.1488, 0.3988, 0.9484], ["Sc", 0.7902, 0.0185, 0.5537], ["O", 0.3, 0.4936, 0.6387], ["N", 0.5918, 0.7772, 0.7679], ["O", 0.1097, 0.7539, 0.4968], ["O", 0.0962, 0.6701, 0.8718], ["N", 0.6347, 0.558, 0.4795], ["O", 0.9939, 0.9257, 0.7097], ["O", 0.2609, 0.2049, 0.9727], ["Sc", 0.4032, 0.7624, 0.8073], ["O", 0.0573, 0.3492, 0.8701], ["Sc", 0.3996, 0.6967, 0.6409], ["O", 0.8647, 0.4143, 0.9735], ["Sc", 0.0441, 0.6788, 0.8085], ["O", 0.046, 0.8715, 0.975], ["N", 0.8679, 0.7882, 0.8094], ["Sc", 0.2969, 0.9985, 0.6372], ["O", 0.799, 0.984, 0.6279], ["O", 0.9149, 0.6414, 0.4716], ["N", 0.3484, 0.9264, 0.9675], ["O", 0.4089, 0.1886, 0.6334], ["Sc", 0.8544, 0.9649, 0.8476], ["Sc", 0.6897, 0.3944, 0.5304], ["O", 0.5962, 0.0528, 0.5734], ["Sc", 0.9065, 0.4746, 0.7299], ["N", 0.913, 0.1914, 0.5643], ["Sc", 0.3177, 0.4772, 0.55], ["O", 0.6753, 0.8244, 0.9536], ["O", 0.3144, 0.4627, 0.7889], ["N", 0.0991, 0.1069, 0.6391], ["O", 0.7769, 0.7251, 0.6984], ["N", 0.4132, 0.138, 0.4777], ["O", 0.1925, 0.3096, 0.705], ["Sc", 0.898, 0.2274, 0.6337], ["O", 0.8265, 0.0584, 0.7886], ["Sc", 0.5138, 0.4008, 0.7788], ["Sc", 0.996, 0.3864, 0.5472], ["O", 0.836, 0.5153, 0.5566], ["O", 0.4503, 0.6475, 0.9737], ["O", 0.6444, 0.076, 0.9742]]}, "structure_after_r2scan": {"lattice_angstrom": [[8.708, 4.354, 0.0], [-4.354, 8.708, 0.0], [0.0, 0.0, 29.382]], "sites_fractional": [["Si", 0.0013, 0.0052, 0.4452], ["Si", 0.2799, 0.0972, 0.4461], ["Si", 0.2182, 0.4083, 0.4434], ["Si", 0.495, 0.5025, 0.4459], ["Si", 0.423, 0.813, 0.4438], ["Si", 0.7152, 0.9084, 0.4392], ["Si", 0.5654, 0.1902, 0.4508], ["Si", 0.9282, 0.3178, 0.4449], ["Si", 0.7814, 0.5954, 0.4423], ["Si", 0.0713, 0.6997, 0.4466], ["C", 0.2491, 0.2522, 0.4069], ["C", 0.3461, 0.9493, 0.4082], ["C", 0.4524, 0.6551, 0.408], ["C", 0.5483, 0.3483, 0.4104], ["C", 0.6486, 0.0575, 0.4085], ["C", 0.7502, 0.7508, 0.4057], ["C", 0.8497, 0.451, 0.4068], ["C", 0.9496, 0.1568, 0.4092], ["C", 0.0441, 0.8511, 0.4082], ["C", 0.1492, 0.5582, 0.4093], ["Si", 0.1009, 0.2021, 0.3706], ["Si", 0.1985, 0.8974, 0.3711], ["Si", 0.3, 0.6047, 0.3713], ["Si", 0.4001, 0.2993, 0.3711], ["Si", 0.4984, 0.0016, 0.3708], ["Si", 0.5993, 0.7008, 0.3695], ["Si", 0.6982, 0.396, 0.3715], ["Si", 0.7994, 0.106, 0.3714], ["Si", 0.9002, 0.7996, 0.3694], ["Si", 0.0007, 0.5025, 0.3703], ["C", 0.15, 0.05, 0.3334], ["C", 0.45, 0.15, 0.3334], ["C", 0.35, 0.45, 0.3334], ["C", 0.65, 0.55, 0.3334], ["C", 0.55, 0.85, 0.3334], ["C", 0.85, 0.95, 0.3334], ["C", 0.75, 0.25, 0.3334], ["C", 0.05, 0.35, 0.3334], ["C", 0.95, 0.65, 0.3334], ["C", 0.25, 0.75, 0.3334], ["Si", 0.0, 0.0, 0.2964], ["Si", 0.3, 0.1, 0.2964], ["Si", 0.2, 0.4, 0.2964], ["Si", 0.5, 0.5, 0.2964], ["Si", 0.4, 0.8, 0.2964], ["Si", 0.7, 0.9, 0.2964], ["Si", 0.6, 0.2, 0.2964], ["Si", 0.9, 0.3, 0.2964], ["Si", 0.8, 0.6, 0.2964], ["Si", 0.1, 0.7, 0.2964], ["C", 0.25, 0.25, 0.2593], ["C", 0.35, 0.95, 0.2593], ["C", 0.45, 0.65, 0.2593], ["C", 0.55, 0.35, 0.2593], ["C", 0.65, 0.05, 0.2593], ["C", 0.75, 0.75, 0.2593], ["C", 0.85, 0.45, 0.2593], ["C", 0.95, 0.15, 0.2593], ["C", 0.05, 0.85, 0.2593], ["C", 0.15, 0.55, 0.2593], ["Si", 0.1, 0.2, 0.2223], ["Si", 0.2, 0.9, 0.2223], ["Si", 0.3, 0.6, 0.2223], ["Si", 0.4, 0.3, 0.2223], ["Si", 0.5, 1.0, 0.2223], ["Si", 0.6, 0.7, 0.2223], ["Si", 0.7, 0.4, 0.2223], ["Si", 0.8, 0.1, 0.2223], ["Si", 0.9, 0.8, 0.2223], ["Si", 1.0, 0.5, 0.2223], ["C", 0.15, 0.05, 0.1852], ["C", 0.45, 0.15, 0.1852], ["C", 0.35, 0.45, 0.1852], ["C", 0.65, 0.55, 0.1852], ["C", 0.55, 0.85, 0.1852], ["C", 0.85, 0.95, 0.1852], ["C", 0.75, 0.25, 0.1852], ["C", 0.05, 0.35, 0.1852], ["C", 0.95, 0.65, 0.1852], ["C", 0.25, 0.75, 0.1852], ["Si", 0.0, 0.0, 0.1482], ["Si", 0.3, 0.1, 0.1482], ["Si", 0.2, 0.4, 0.1482], ["Si", 0.5, 0.5, 0.1482], ["Si", 0.4, 0.8, 0.1482], ["Si", 0.7, 0.9, 0.1482], ["Si", 0.6, 0.2, 0.1482], ["Si", 0.9, 0.3, 0.1482], ["Si", 0.8, 0.6, 0.1482], ["Si", 0.1, 0.7, 0.1482], ["C", 0.25, 0.25, 0.1111], ["C", 0.35, 0.95, 0.1111], ["C", 0.45, 0.65, 0.1111], ["C", 0.55, 0.35, 0.1111], ["C", 0.65, 0.05, 0.1111], ["C", 0.75, 0.75, 0.1111], ["C", 0.85, 0.45, 0.1111], ["C", 0.95, 0.15, 0.1111], ["C", 0.05, 0.85, 0.1111], ["C", 0.15, 0.55, 0.1111], ["Si", 0.1036, 0.1947, 0.0756], ["Si", 0.2012, 0.8963, 0.0757], ["Si", 0.298, 0.5959, 0.0733], ["Si", 0.3993, 0.2968, 0.074], ["Si", 0.501, 0.9979, 0.0751], ["Si", 0.6043, 0.7002, 0.0721], ["Si", 0.7026, 0.4025, 0.0733], ["Si", 0.7981, 0.0981, 0.0749], ["Si", 0.8974, 0.7973, 0.0725], ["Si", 0.004, 0.4976, 0.0729], ["C", 0.1522, 0.0439, 0.0392], ["C", 0.4507, 0.1454, 0.0381], ["C", 0.3478, 0.4437, 0.034], ["C", 0.6595, 0.5513, 0.032], ["C", 0.5492, 0.8517, 0.0372], ["C", 0.8434, 0.95, 0.0356], ["C", 0.7508, 0.2483, 0.0386], ["C", 0.0574, 0.3402, 0.0376], ["C", 0.9535, 0.6463, 0.0334], ["C", 0.2503, 0.748, 0.0385], ["Si", 0.9984, 0.0046, 0.0042], ["Si", 0.3102, 0.0673, 0.0019], ["Si", 0.2086, 0.3585, 0.9976], ["Si", 0.502, 0.4991, 1.0], ["Si", 0.4003, 0.7931, 0.0013], ["Si", 0.6845, 0.921, 0.9974], ["Si", 0.597, 0.2087, 0.0028], ["Si", 0.9064, 0.2834, 0.0042], ["Si", 0.8243, 0.576, 0.9899], ["Si", 0.0998, 0.7225, 0.0006], ["Sc", 0.2282, 0.2882, 0.635], ["Sc", 0.9443, 0.6972, 0.5444], ["O", 0.8534, 0.3307, 0.4922], ["N", 0.136, 0.0542, 0.4774], ["O", 0.5682, 0.66, 0.8532], ["Sc", 0.1057, 0.5893, 0.632], ["O", 0.9269, 0.2489, 0.7128], ["O", 0.157, 0.6552, 0.9548], ["O", 0.4319, 0.9629, 0.7915], ["Sc", 0.5441, 0.3853, 0.6393], ["O", 0.104, 0.5934, 0.7045], ["O", 0.2993, 0.9834, 0.7074], ["O", 0.3219, 0.1679, 0.8563], ["Sc", 0.7289, 0.6489, 0.8097], ["Sc", 0.4964, 0.9068, 0.7241], ["O", 0.0512, 0.4674, 0.7852], ["O", 0.9407, 0.7038, 0.6166], ["O", 0.1496, 0.1437, 0.7827], ["O", 0.3729, 0.777, 0.4942], ["O", 0.2253, 0.2888, 0.5596], ["O", 0.2153, 0.7966, 0.7863], ["O", 0.0234, 0.9032, 0.5615], ["O", 0.549, 0.3509, 0.9744], ["Sc", 0.5156, 0.0784, 0.8383], ["N", 0.2149, 0.7913, 0.6345], ["O", 0.9588, 0.1458, 0.9743], ["O", 0.6638, 0.9569, 0.8663], ["O", 0.3695, 0.8538, 0.8705], ["Sc", 0.6276, 0.0696, 0.6402], ["Sc", 0.0369, 0.5274, 0.9141], ["Sc", 0.1202, 0.1168, 0.7154], ["Sc", 0.8257, 0.8733, 0.743], ["O", 0.7447, 0.7889, 0.5532], ["Sc", 0.1914, 0.8318, 0.91], ["O", 0.6397, 0.2142, 0.5], ["Sc", 0.1649, 0.193, 0.9037], ["N", 0.0875, 0.9939, 0.8769], ["O", 0.8497, 0.9558, 0.4723], ["Sc", 0.5603, 0.8086, 0.9006], ["N", 0.3519, 0.4601, 0.4773], ["Sc", 0.3037, 0.4873, 0.7175], ["N", 0.7406, 0.4785, 0.762], ["Sc", 0.5673, 0.728, 0.5256], ["O", 0.673, 0.0284, 0.7138], ["O", 0.3123, 0.9922, 0.564], ["Sc", 0.2259, 0.9938, 0.8204], ["O", 0.079, 0.3641, 0.4716], ["Sc", 0.7595, 0.1818, 0.7497], ["N", 0.3977, 0.6944, 0.7141], ["Sc", 0.2014, 0.7924, 0.7129], ["Sc", 0.0158, 0.9016, 0.6356], ["O", 0.5144, 0.8869, 0.649], ["N", 0.6081, 0.5882, 0.6406], ["O", 0.0337, 0.3879, 0.6257], ["O", 0.1371, 0.5748, 0.561], ["Sc", 0.6247, 0.611, 0.713], ["Sc", 0.4606, 0.1591, 0.5464], ["Sc", 0.123, 0.0909, 0.5514], ["Sc", 0.187, 0.3272, 0.8104], ["O", 0.5814, 0.86, 0.4689], ["O", 0.5135, 0.3727, 0.5656], ["Sc", 0.7396, 0.7451, 0.6286], ["Sc", 0.2428, 0.7945, 0.5493], ["O", 0.8658, 0.6314, 0.9395], ["O", 0.415, 0.6685, 0.5676], ["O", 0.6004, 0.2137, 0.7965], ["O", 0.5044, 0.4107, 0.7112], ["O", 0.7093, 0.2611, 0.6441], ["O", 0.157, 0.4, 0.948], ["Sc", 0.8103, 0.0107, 0.554], ["O", 0.3186, 0.4867, 0.6377], ["N", 0.6163, 0.764, 0.7667], ["O", 0.1185, 0.7482, 0.496], ["O", 0.1167, 0.6649, 0.8713], ["N", 0.6399, 0.557, 0.4786], ["O", 0.017, 0.9177, 0.7086], ["O", 0.2634, 0.2046, 0.9729], ["Sc", 0.4298, 0.7486, 0.8056], ["O", 0.0822, 0.3418, 0.8687], ["Sc", 0.4175, 0.6884, 0.6397], ["O", 0.8649, 0.4129, 0.9729], ["Sc", 0.0726, 0.6662, 0.8076], ["O", 0.0465, 0.8706, 0.9745], ["N", 0.8956, 0.7768, 0.8067], ["Sc", 0.3173, 0.9909, 0.6358], ["O", 0.8187, 0.9828, 0.6263], ["O", 0.9196, 0.6425, 0.4704], ["N", 0.3465, 0.9271, 0.9679], ["O", 0.4261, 0.1814, 0.6313], ["Sc", 0.8789, 0.9526, 0.846], ["Sc", 0.6986, 0.3947, 0.5299], ["O", 0.615, 0.0498, 0.5713], ["Sc", 0.944, 0.4532, 0.7299], ["N", 0.9309, 0.1852, 0.5639], ["Sc", 0.3299, 0.4725, 0.5496], ["O", 0.6857, 0.8196, 0.955], ["O", 0.3461, 0.4588, 0.7881], ["N", 0.1199, 0.0989, 0.6375], ["O", 0.7874, 0.7343, 0.6942], ["N", 0.4181, 0.1357, 0.4765], ["O", 0.2118, 0.3047, 0.7042], ["Sc", 0.9159, 0.2177, 0.6337], ["O", 0.8505, 0.0483, 0.7877], ["Sc", 0.5426, 0.3953, 0.7776], ["Sc", 0.0084, 0.3788, 0.547], ["O", 0.8508, 0.5108, 0.5552], ["O", 0.4521, 0.6459, 0.9734], ["O", 0.6446, 0.0737, 0.9739]]}, "definitions": "The barrier for holes is the channel's valence edge less the insulator's, and that for electrons is the insulator's conduction edge less the channel's. By our own rule, the glass's valence edge passes over one filled level for every 20 anions, which in oxides usually puts it 0.2 to 0.7 eV under the highest, and with nitrogen can put it further. Its conduction edge passes over up to as many empty levels that are spread over fewer than ten atoms.", "run_times": ["r²SCAN and HSE06 on the channel's crystal in our DFT code (8 atoms): 9 s on 16 vCPUs (AMD EPYC).", "melt, quench and vibrations of the glass with PET-MAD, 6 runs (111 atoms): 2,150 to 3,052 s each on 4 vCPUs (AMD EPYC).", "r²SCAN relaxation of the glass in our DFT code, 6 runs (111 atoms): 110 to 564 s each on 16 vCPUs (AMD EPYC).", "levels of the glass in our DFT code, once with HSE06 and twice with dielectric-dependent PBE0, 6 runs (111 atoms): 247 to 531 s each on 16 vCPUs (AMD EPYC).", "melt and quench of the insulator on the channel with PET-MAD, 10 runs (238 atoms): 1,151 to 2,953 s each on 16 vCPUs (AMD EPYC).", "r²SCAN relaxation of the stack in our DFT code, 10 runs (238 atoms): 94 to 284 s each on 16 vCPUs (AMD EPYC, Intel Xeon)."]}